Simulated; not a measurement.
{"formula": "Na2CN2", "space_group": "C2/m", "property": "electric field gradients and quadrupole couplings", "method": {"name": "r²SCAN", "program": "our DFT code", "known_error": "In our tests on 74 crystals, 83 quadrupole couplings of various elements lay typically 10% from the measured ones, and within 25% four times in five, though small ones can be far off."}, "notes": ["The gradients are for atoms at rest. Vzz is the tensor's principal value of largest size. A coupling is the size of eQVzz/h, for the isotope's tabulated quadrupole moment Q (Stone, IAEA, INDC(NDS)-0833, 2021).", "The remaining notes are on the crystal's structure and ground state.", "The gap in r²SCAN is typically 20 to 30% too narrow, by our tests."], "caution": "The crystal's structure or ground state is in some doubt; see the notes after the results.", "structure": {"cell": {"a": 5.016, "b": 4.953, "c": 5.439, "beta": 108.99}, "sites": [["Na", "4i", 0.3224, 0, 0.693], ["C", "2a", 0, 0, 0], ["N", "4i", 0.1625, 0, 0.2259]], "relaxed_in": "r²SCAN", "starting_structure": "a calculated one from the Materials Project"}, "values": {"sites": {"Na": {"Vzz_1e21_V_per_m2": 0.82, "asymmetry": 0.26, "Vzz_axis": "towards a neighbouring N", "isotope": "23Na", "quadrupole_coupling_size_MHz": 2.07, "highest_NQR_line_MHz": 1.05}, "C": {"Vzz_1e21_V_per_m2": -3.99, "asymmetry": 0.01}, "N": {"Vzz_1e21_V_per_m2": 1.46, "asymmetry": 0.3, "isotope": "14N", "quadrupole_coupling_size_MHz": 0.722, "highest_NQR_line_MHz": 0.595}}}, "ground_state": {"method": "r²SCAN", "program": "our DFT code", "energy_above_hull_meV_per_atom": 0, "magnetic_order": "none"}, "notes_on_the_results": {"notes": ["The remaining notes are on the crystal's structure and ground state.", "Only estimates put some other structures of this formula higher, so one may still be lower. They rest partly on a stored DFT result in ABINIT's r²SCAN, shifted by a fit to the scale of our DFT code's r²SCAN, and partly on a structure that a learned potential relaxed, and DFT didn't."]}, "run_times": {"this_property": ["Our DFT code, r²SCAN single point with electric field gradients (5 atoms, 576 k-points): 7 s on 4 vCPUs (AMD EPYC)."]}}